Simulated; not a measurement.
{"series": "Guests making the same hops into vacancies of amorphous Ta₂N, in which only the guest changes", "guest": "Zn", "host": "amorphous Ta₂N", "what": "One Zn atom on a site of Ta, hopping into a vacancy of that site's element beside it. A real glass needn't diffuse by vacancies, which can close up, above all when it's warm.", "method": "Plane-wave PAW DFT in our DFT code, in neutral cells at the host's own lattice, with a Gaussian smearing of 0.1 eV and no vibrational terms. r²SCAN relaxed the atoms to about 0.025 eV/Å, and ran climbing-image elastic bands to 0.06, at the one k-point (¼, ¼, ¼) and without the program's default test that a top has only one unstable direction. Its energies are single points with a search for lower electronic states, on a shifted 2×2×2 mesh, with a smooth cutoff centred on 510 eV, and are extrapolated to no smearing. PBEsol and RPBE have the same structures, scaled to the host's volume in that functional, with no relaxation or search of their own, so a very low barrier can come out negative. They start from r²SCAN's state, or for a foreign guest from V to Ni afresh, with a moment on it.", "search": "The learned potential PET-MAD-S 1.6 tried 24 random vacancies, each with up to three of its nearest like atoms. 23 stayed open at both ends of a hop with a barrier, and each took its easiest such hop. r²SCAN ran 12 of them for the host's own atom, and these are among those that it confirmed. So they aren't a fair sample of all its sites, and probably favour that atom over a guest. A guest starts from that atom's band. The potential also relaxed three bowed paths for it, and r²SCAN ran the lowest that went another way, if that was about as low. Other neighbours' hops, and the vacancy's way back round the guest, weren't tried.", "definitions": "The substitution energy is that of exchanging a host atom for the guest, with both elements as reservoirs. It and the binding count from any lower state to which the host relaxed once its atom was put back (host_settled_by_eV). A vacancy's formation energy is against its own element too. The binding is positive where the guest makes the vacancy cheaper to form. The barrier is the path's top over its start. The activation over the host's own atom is the guest's barrier, less that atom's on the same hop and less the binding. An element's reference is its crystal, relaxed in each functional: hexagonal close-packed Zn; body-centred cubic Ta. A rate is (kT/h) exp(−barrier/kT), with that prefactor assumed, for a guest that is already at the start. It ignores the hop back, and so is no rate of diffusion. Neighbours lie within 0.45 Å of the sum of the two covalent radii. Charges and volumes are Bader's, and are null where the program warned of unstable basins at or beside the guest, and for Be, whose charges proved erratic. Moments are Hirshfeld's, and in a host that is otherwise no magnet a small one on the cell alone may be an artefact. atoms_near lists those within 3.6 Å of the guest, by their x, y and z from it in Å. band is at the one k-point, and gives each image's distance of the guest from its start in Å, and its energy in eV. Of the other bands, an unfinished one was usually stopped as too high, so its top is no saddle, and one to no well ends under 0.05 eV below its top. band's_warnings are the program's own codes. estimated_change_at_a_relaxed_volume_eV comes from the pressures and the bulk modulus, and isn't included in any value.", "lab_check": "This sort of host hasn't been checked. In metallic glasses, changes between guests in the main method's mean activation over the host's own atom missed those in measured activation energies of diffusion by 105% of their size.", "known_errors": "Sites differ, and one guest's barriers in one host scatter by a median 60% of their mean. A missed path leaves a barrier too high. Twice as many bowed paths from another seed moved 48 barriers by a mean of 0.000 eV (0.0% of their mean size). Going from the one k-point to the mesh moved 1309 barriers of voids and vacancies by a mean of 0.05 eV (5% of their mean size), and a 3×3×3 mesh then moved 16 voids' barriers by a mean of 0.02 eV (1% of their mean size). VASP's r²SCAN, on the same structures, differed from 23 barriers by a mean of 0.005 eV (0.5% of their mean size). The test of a top's order left 13 voids' barriers unchanged, 12 of them in metallic glasses. Three more, in trial cells of nitrides, gave no comparison, as the repeat found a lower start. No larger cell was tried.", "the_host": {"cells": "3 periodic cells with no surface, chosen from four or five for a low energy and no strong Bragg peak, though so small a cell can be partly ordered or demixed. Learned potentials quenched them from the melt (NEP89, under 1 GPa, at about 600 K/ps; PET-MAD-S 1.6 at about 3000 K/ps), with springs to keep hot anions from pairing. The learned PET-MAD-S 1.6 annealed each briefly and kept whichever of 460 or more local disturbances, swaps of unlike atoms among them, lowered it, and r²SCAN relaxed it to about zero stress. Such a glass can still settle further, and a deposited film can be more porous, less pure or crystalline.", "atoms_in_a_cell": {"N": 36, "Ta": 72}, "in_r²SCAN_without_spin": {"density_g_cm3": 14.87, "one_cell's_rough_bulk_modulus_GPa": 240, "states_at_the_Fermi_level_per_eV_and_atom": 0.42, "mean_Bader_charges_e": {"N": -1.76, "Ta": 0.88}}}, "over_the_hops": {"on_Ta_sites": {"substitution_energy_eV": {"count": 4, "mean": {"PBEsol": 1.68, "RPBE": 1.51}, "r²SCAN's_range": [0.36, 2.4], "r²SCAN's_standard_error": 0.46, "methods'_agreement_beyond_0.05_eV": {"on_each_member's_sign": {"agree": 4, "disagree": 0}, "on_each_pair's_order": {"agree": 6, "disagree": 0}}}, "binding_to_the_vacancy_eV": {"count": 1, "mean": {"r²SCAN": 0.32, "PBEsol": 0.35, "RPBE": 0.39}, "methods'_agreement_beyond_0.05_eV": {"on_each_member's_sign": {"agree": 1, "disagree": 0}}}, "barrier_eV": {"count": 1, "mean": {"r²SCAN": 0.46, "PBEsol": 0.37, "RPBE": 0.38}, "methods'_agreement_beyond_0.05_eV": {"on_each_member's_sign": {"agree": 1, "disagree": 0}}}, "activation_over_the_host's_own_atom_eV": {"count": 1, "mean": {"r²SCAN": -0.58, "PBEsol": -0.57, "RPBE": -0.73}, "methods'_agreement_beyond_0.05_eV": {"on_each_member's_sign": {"agree": 1, "disagree": 0}}}}}, "hops": [{"hop": 1, "cell": 1, "between_sites_of": "Ta", "no_barrier": "From both sites the guest relaxed to within 1 Å of one place, so it makes no hop between them.", "no_binding": "The guest's places with and without the vacancy are 3.0 Å apart, so the difference between two sites would count as binding.", "doubts": ["At the start, the guest lies over 1 Å from its place in the hop of the host's own atom."], "substitution_energy_eV": {"r²SCAN": 1.24, "PBEsol": 1.38, "RPBE": 1.2}, "barrier_of_the_host's_own_atom_eV": {"r²SCAN": 0.29, "PBEsol": 0.47, "RPBE": 0.35}, "vacancy's_formation_energy_with_no_guest_eV": {"r²SCAN": 2.66, "PBEsol": 2.77, "RPBE": 2.37}, "in_r²SCAN": {"with_no_vacancy": {"distance_from_the_site_Å": 1.0, "neighbours": {"N": {"count": 1, "shortest_Å": 2.03, "mean_Å": 2.03}, "Ta": {"count": 8, "shortest_Å": 2.64, "mean_Å": 2.88}}, "charge_e": -0.22, "volume_Å³": 15.1, "moment_μB": 0.0}, "at_the_start": {"neighbours": {"N": {"count": 2, "shortest_Å": 2.07, "mean_Å": 2.16}, "Ta": {"count": 8, "shortest_Å": 2.52, "mean_Å": 2.92}}, "charge_e": 0.05, "volume_Å³": 14.9, "moment_μB": 0.0, "atoms_near": "N 0.47 -1.57 1.27; N 2.23 0.23 -0.12; Ta -1.46 1.51 -1.40; Ta -0.44 -0.16 2.75; Ta 1.69 1.25 -1.85; Ta 2.14 -0.31 1.84; Ta -2.81 -0.10 0.95; Ta -1.16 -2.75 0.94; Ta -0.55 -0.96 -2.94; Ta -1.33 2.35 1.66; N -2.50 -1.91 -0.33; N -3.39 0.94 -0.71"}}}, {"hop": 2, "cell": 1, "between_sites_of": "Ta", "no_barrier": "From both sites the guest relaxed to within 1 Å of one place, so it makes no hop between them.", "no_binding": "The guest's places with and without the vacancy are 2.9 Å apart, so the difference between two sites would count as binding.", "doubts": ["At the start, the guest lies over 1 Å from its place in the hop of the host's own atom."], "substitution_energy_eV": {"r²SCAN": 2.4, "PBEsol": 2.58, "RPBE": 2.35}, "barrier_of_the_host's_own_atom_eV": {"r²SCAN": 1.17, "PBEsol": 1.09, "RPBE": 1.15}, "vacancy's_formation_energy_with_no_guest_eV": {"PBEsol": 1.79, "RPBE": 1.34}, "in_r²SCAN": {"with_no_vacancy": {"distance_from_the_site_Å": 0.4, "neighbours": {"N": {"count": 3, "shortest_Å": 2.0, "mean_Å": 2.06}, "Ta": {"count": 9, "shortest_Å": 2.64, "mean_Å": 2.98}}, "charge_e": 0.72, "volume_Å³": 10.3, "moment_μB": 0.0}, "at_the_start": {"neighbours": {"N": {"count": 1, "shortest_Å": 2.12, "mean_Å": 2.12}, "Ta": {"count": 9, "shortest_Å": 2.64, "mean_Å": 3.0}}, "charge_e": 0.07, "volume_Å³": 15.2, "moment_μB": 0.0, "atoms_near": "N 1.80 -1.02 0.49; N -1.09 -2.17 -0.40; Ta -1.35 2.02 1.03; Ta 0.97 -2.42 -0.80; Ta 0.98 2.39 -1.07; Ta -1.47 1.50 -2.08; N 0.78 0.50 2.87; N 2.46 0.81 -1.59; Ta -3.01 -0.09 0.47; Ta 1.22 -1.37 2.48; Ta 3.05 0.77 0.43; Ta 1.32 2.20 2.03; Ta -1.06 -2.70 1.62; N -1.04 3.16 -0.65; N -2.54 -1.29 2.00"}}}, {"hop": 3, "cell": 2, "between_sites_of": "Ta", "doubts": ["Some of these results are doubtful; see the notes after them."], "barrier_eV": {"r²SCAN": 0.46, "PBEsol": 0.37, "RPBE": 0.38}, "end_over_start_eV": {"r²SCAN": 0.46, "PBEsol": 0.36, "RPBE": 0.39}, "substitution_energy_eV": {"r²SCAN": 0.36, "PBEsol": 0.37, "RPBE": 0.41}, "binding_to_the_vacancy_eV": {"r²SCAN": 0.32, "PBEsol": 0.35, "RPBE": 0.39}, "activation_over_the_host's_own_atom_eV": {"r²SCAN": -0.58, "PBEsol": -0.57, "RPBE": -0.73}, "barrier_of_the_host's_own_atom_eV": {"r²SCAN": 0.72, "PBEsol": 0.58, "RPBE": 0.71}, "vacancy's_formation_energy_with_no_guest_eV": {"r²SCAN": 1.71, "PBEsol": 1.98, "RPBE": 1.4}, "log10_of_the_hop's_rate_per_s": {"100 °C": {"r²SCAN": 6.7, "PBEsol": 8.0, "RPBE": 7.8, "spread": 1.3}, "400 °C": {"r²SCAN": 9.7, "PBEsol": 10.4, "RPBE": 10.3, "spread": 0.7}}, "in_r²SCAN": {"with_no_vacancy": {"distance_from_the_site_Å": 0.1, "neighbours": {"N": {"count": 1, "shortest_Å": 2.31, "mean_Å": 2.31}, "Ta": {"count": 9, "shortest_Å": 2.68, "mean_Å": 2.89}}, "charge_e": -0.43, "volume_Å³": 15.9, "moment_μB": 0.0}, "at_the_start": {"neighbours": {"Ta": {"count": 7, "shortest_Å": 2.81, "mean_Å": 2.96}}, "charge_e": -0.2, "volume_Å³": 18.5, "moment_μB": 0.0, "atoms_near": "N 1.28 -1.43 -1.49; N -0.69 2.42 1.01; Ta -2.28 -1.62 0.27; Ta -0.31 2.53 -1.34; Ta -0.36 -1.20 2.60; Ta 1.43 -2.54 0.19; Ta 2.60 0.31 -1.44; N -1.85 -1.69 -1.72; Ta -2.75 1.19 0.87; Ta -2.38 0.34 -2.01; N -2.34 2.17 -0.96; Ta 0.31 -0.87 -3.26; N 0.35 0.60 3.45"}, "at_the_top": {"neighbours": {"Ta": {"count": 6, "shortest_Å": 2.71, "mean_Å": 2.96}}, "charge_e": -0.12, "volume_Å³": 18.4, "moment_μB": 0.0}, "moving_most_across_the_top": "the guest", "at_the_end": {"neighbours": {"Ta": {"count": 7, "shortest_Å": 2.7, "mean_Å": 2.97}}, "charge_e": -0.16, "volume_Å³": 18.1, "moment_μB": 0.0}, "jump_Å": 1.86, "neighbours_left_behind": 4, "other_atoms_that_moved_over_1_Å": [], "band": [[0.0, 0.0], [0.2, 0.03], [0.5, 0.15], [0.7, 0.29], [1.0, 0.41], [1.2, 0.49], [1.5, 0.51], [1.9, 0.5]], "other_bands'_tops_eV": ["0.51 (to no well)"], "moved_with_spin": false, "rise_in_the_cell's_pressure_from_start_to_top_GPa": -0.06, "estimated_change_at_a_relaxed_volume_eV": {"barrier": 0.0}}, "notes_on_the_results": {"doubts": ["The end lies under 0.05 eV below the top, on the band or in the single points, so the guest may fall straight back."]}}, {"hop": 4, "cell": 3, "between_sites_of": "Ta", "no_barrier": "From both sites the guest relaxed to within 1 Å of one place, so it makes no hop between them.", "no_binding": "The guest's places with and without the vacancy are 2.9 Å apart, so the difference between two sites would count as binding.", "doubts": ["At the start, the guest lies over 1 Å from its place in the hop of the host's own atom."], "substitution_energy_eV": {"r²SCAN": 2.12, "PBEsol": 2.4, "RPBE": 2.1}, "barrier_of_the_host's_own_atom_eV": {"r²SCAN": 0.5, "PBEsol": 0.61, "RPBE": 0.48}, "vacancy's_formation_energy_with_no_guest_eV": {"PBEsol": 2.78, "RPBE": 2.59}, "in_r²SCAN": {"with_no_vacancy": {"distance_from_the_site_Å": 0.1, "neighbours": {"N": {"count": 5, "shortest_Å": 2.12, "mean_Å": 2.22}, "Ta": {"count": 8, "shortest_Å": 2.63, "mean_Å": 2.98}}, "charge_e": 0.85, "volume_Å³": 10.1, "moment_μB": 0.0}, "at_the_start": {"neighbours": {"N": {"count": 1, "shortest_Å": 2.3, "mean_Å": 2.3}, "Ta": {"count": 10, "shortest_Å": 2.75, "mean_Å": 2.94}}, "charge_e": -0.32, "volume_Å³": 16.2, "moment_μB": 0.0, "atoms_near": "N -0.57 -1.00 -1.99; Ta 2.62 -0.59 0.62; Ta -2.32 0.16 -1.59; Ta 0.16 -0.15 2.83; Ta 1.13 -2.22 -1.42; Ta -2.52 -0.83 1.16; Ta -1.38 2.56 -0.01; Ta 0.54 -2.52 1.39; Ta 2.25 1.54 -1.22; Ta 1.64 2.07 1.77; Ta -1.60 -2.64 -1.05; N -0.19 1.93 2.68; N -1.58 2.18 -2.10"}}}], "run_times": ["r²SCAN relaxations and elastic bands in our DFT code, for a hop into a vacancy, 4 runs (107 atoms): 40 to 65 s each on one H200.", "searches for lower electronic states, and single points in r²SCAN, PBEsol and RPBE, in our DFT code, 10 runs (107 to 108 atoms): 53 to 171 s each on one H200.", "a search for paths on the learned potential PET-MAD-S 1.6, 4 runs (107 atoms): 117 to 712 s each on 4 vCPUs (AMD EPYC).", "r²SCAN relaxations and elastic bands in our DFT code, for a hop into a vacancy, 4 runs (107 atoms): 406 to 761 s each on 16 vCPUs (AMD EPYC).", "r²SCAN relaxations in our DFT code, of a guest on the host's site, 4 runs (108 atoms): 418 to 535 s each on 8 vCPUs (AMD EPYC).", "searches for lower electronic states, and single points in r²SCAN, PBEsol and RPBE, in our DFT code, 4 runs (108 atoms): 1,225 to 2,111 s each on 16 vCPUs (AMD EPYC).", "r²SCAN relaxation of an element's crystal in our DFT code, 2 runs (1 to 2 atoms): 9 to 11 s each on 8 vCPUs (AMD EPYC).", "PBEsol relaxation of an element's crystal in our DFT code, 2 runs (1 to 2 atoms): 6 to 8 s each on 8 vCPUs (AMD EPYC).", "RPBE relaxation of an element's crystal in our DFT code, 2 runs (1 to 2 atoms): 7 to 9 s each on 8 vCPUs (AMD EPYC).", "searches for lower electronic states, and single points in r²SCAN, PBEsol and RPBE, in our DFT code (108 atoms): 56 s on one H100."]}